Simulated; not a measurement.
{"formula": "KCeCoF6", "space_group": "P-31c", "property": "orbital make-up of the electronic states", "method": {"name": "r²SCAN+U (U = 1 eV on Ce and 2.3 eV on Co), with Löwdin's projections of the states", "program": "dft", "known_error": "We haven't tested it with a U on an f shell, and without a U another choice of orbitals often changes a share by 10 to 60% of itself, and typically moves a centre by 0.1 eV, or by 0.3 for an early metal's d and 0.7 for a metal's p."}, "notes": ["The DFT code projects the states on free atoms' orbitals, made orthogonal by Löwdin's method, and our own script averages over energy, so counts and shares are approximate.", "A shell's centre is the mean energy of the middle 80% of its filled states, over all its element's atoms, and its marks are the means around their 10% and 90% points. Its count includes its share of the bonds, so a formally empty shell has one too.", "What a shell has below the lowest energy that is counted, as in the 2s bands of N, O and F, is left out, so its count can be short.", "Energies are from the valence-band top, and states are counted down to −12 eV, or −17 for K 3p. A shell may have gaps between its marks, so its centre is a mean and needn't be a level. Weight in a distant band can pull a mark far out, and the centre too.", "The U lowers the filled states of the shell that it acts on and raises the empty ones, so these figures depend on its size.", "The shares of the highest filled and the lowest empty state are means over any states that are degenerate with them. Those within 0.3 eV can differ, since a flatter band nearby can outweigh that state.", "The rest of the states lies in shells that aren't named, such as most elements' outer s, or in no orbital, as between the atoms. Most metals' empty p shells aren't projected on, so their neighbours' counts and shares take in part of that weight.", "The d shell of Ce is wide enough to take in part of the neighbours' states, so its weight in the filled states can be too high.", "These states are calculated without spin–orbit coupling, which would split Ce 4f.", "The remaining notes are on the crystal's structure and ground state.", "In our tests on five chlorides and bromides, the gap in r²SCAN with a U was up to 1.5 eV too narrow. We have tested no fluoride, whose gap may be several eV too narrow.", "r²SCAN+U can choose the wrong magnetic order, or give one to a crystal that really has none."], "caution": "The crystal's structure or ground state is in some doubt; see the notes after the results.", "structure": {"cell": {"a": 5.913, "c": 10.513}, "sites": [["K", "2b", 0, 0, 0], ["Ce", "2c", "1/3", "2/3", 0.25], ["Co", "2d", "2/3", "1/3", 0.25], ["F", "12i", 0.0325, 0.3818, 0.6449]], "relaxed_in": "r²SCAN+U (U = 1 eV on Ce and 2.3 eV on Co)", "starting_structure": "a calculated one from the Alexandria database"}, "values": {"filled_shells": {"K 3p": {"electrons_per_atom": 6.0, "centre_eV": -13.18, "lower_mark_eV": -13.2, "upper_mark_eV": -13.2}, "Ce 5d": {"electrons_per_atom": 0.9, "centre_eV": -6.01, "lower_mark_eV": -6.8, "upper_mark_eV": -4.9}, "Ce 4f": {"electrons_per_atom": 1.2, "centre_eV": -0.42, "lower_mark_eV": -4.7, "upper_mark_eV": 0.0}, "Co 3d": {"electrons_per_atom": 7.1, "centre_eV": -4.0, "lower_mark_eV": -7.0, "upper_mark_eV": -2.0}, "F 2p": {"electrons_per_atom": 5.6, "centre_eV": -5.38, "lower_mark_eV": -6.6, "upper_mark_eV": -4.3}}, "shares_within_0.3_eV_of_the_valence_band_top_percent": {"Ce 4f": 100}, "shares_within_0.3_eV_of_the_conduction_band_bottom_percent": {"Ce 4f": 73, "Co 3d": 24, "F 2p": 2, "the rest": 1}, "shares_of_the_highest_filled_state_percent": {"Ce 4f": 100}, "shares_of_the_lowest_empty_state_percent": {"Co 3d": 94, "F 2p": 3, "Ce 4f": 2, "Ce 5d": 1, "the rest": 1}, "other_spins_edge_below_the_valence_band_top_eV": 1.93, "other_spins_edge_above_the_conduction_band_bottom_eV": 0.12, "top_and_bottom_have_opposite_spins": true}, "ground_state": {"method": "r²SCAN+U", "program": "dft", "energy_above_hull_meV_per_atom": 136, "magnetic_order": "ferromagnetic", "kind_of_order_is_decided_in_this_method": false}, "notes_on_the_results": {"notes": ["The highest energy at which K 3p holds most of the states is −13.15 eV, and the next band begins 5.95 eV above that.", "The remaining notes are on the crystal's structure and ground state.", "The magnetic order is undecided, since the lowest states are too close to rank with confidence.", "The electrons with a U may settle in several states, and this is the lowest that a search found in this cell."]}, "run_times": {"this_property": ["r²SCAN+U single point with density of states (18 atoms, 75 k-points, 726-point k-mesh for the density of states, spin-polarised): 1.9 min on 16 vCPUs (Intel Xeon)."]}}